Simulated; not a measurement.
{"material": "amorphous Hf₈₅Lu₉Si₆ oxynitride with 50% N", "nominal_atomic_percent": {"Hf": 33.15, "Lu": 3.51, "N": 30.5, "O": 30.5, "Si": 2.34}, "how_its_cells_were_made": "The learned potential PET-MAD-S 1.6 cooled 6 melts of about 100 atoms (starting temperature 4300 to 4500 K) at 97 to 300 K/ps, with its pressure corrected to DFT's, to 45% of their starting temperature, and then to 300 K in a few ps. VASP, in r²SCAN+rVV10 without spin, then relaxed each glass's atoms and volume at 0 K. Springs kept the hot anions from pairing. So fast a quench leaves more disorder than a real glass has, and the composition may really crystallise or unmix.", "cell": "Number 4 of 6. One cell's values scatter about the glass's.", "atoms_in_the_cell": {"Hf": 34, "Lu": 3, "N": 31, "O": 30, "Si": 2}, "structure": {"method": "A learned potential's quench, last relaxed in r²SCAN+rVV10 by our DFT code.", "cubic_cell_side_angstrom": 10.875, "positions_angstrom": {"Hf": [[0.8, 9.37, 0.56], [6.21, 0.86, 1.16], [2.5, 4.36, 9.22], [1.06, 2.24, 6.87], [6.33, 4.81, 6.25], [9.19, 10.18, 5.57], [4.99, 3.17, 10.72], [2.52, 4.56, 5.62], [8.11, 2.08, 8.96], [3.19, 9.52, 6.67], [8.54, 9.89, 9.87], [8.78, 7.48, 7.39], [0.52, 7.63, 5.76], [0.89, 0.74, 2.79], [1.88, 4.24, 1.81], [9.04, 2.51, 6.0], [4.07, 1.83, 4.61], [3.6, 9.7, 3.43], [7.2, 2.62, 3.67], [5.84, 8.4, 1.59], [3.47, 6.75, 0.42], [6.13, 9.4, 8.07], [8.67, 3.56, 0.94], [6.98, 6.35, 9.73], [1.34, 7.36, 8.94], [2.51, 6.8, 3.46], [3.74, 10.02, 10.41], [10.36, 4.86, 8.45], [10.3, 4.57, 4.13], [0.38, 10.35, 8.19], [9.14, 9.91, 2.23], [5.09, 4.85, 2.9], [7.32, 7.66, 4.6], [6.36, 10.53, 4.84]], "Lu": [[10.51, 6.27, 0.88], [3.67, 1.51, 8.28], [0.47, 1.72, 10.54]], "N": [[2.44, 8.58, 4.73], [7.22, 0.17, 8.81], [4.16, 5.46, 6.24], [2.34, 8.31, 10.56], [0.96, 5.93, 4.74], [0.69, 5.51, 9.94], [0.17, 2.95, 5.0], [5.88, 5.76, 8.17], [7.5, 10.03, 0.89], [7.54, 8.22, 9.1], [7.11, 9.18, 6.24], [8.41, 5.63, 0.39], [5.78, 6.14, 0.96], [4.22, 10.22, 8.46], [10.68, 6.65, 7.45], [4.39, 10.84, 5.41], [7.04, 2.72, 10.58], [4.56, 1.21, 10.62], [3.01, 2.6, 6.1], [8.39, 3.97, 4.81], [3.29, 4.52, 0.34], [10.53, 0.18, 1.2], [1.69, 6.35, 1.7], [9.47, 8.02, 5.25], [3.98, 7.66, 2.3], [1.44, 8.73, 7.4], [10.45, 4.38, 2.09], [1.71, 2.44, 8.91], [3.14, 6.34, 8.79], [7.87, 1.1, 5.11], [3.1, 4.63, 3.47]], "O": [[6.02, 6.02, 4.26], [1.39, 2.28, 1.55], [9.96, 2.97, 7.73], [9.53, 9.45, 7.52], [7.34, 4.52, 2.48], [2.82, 0.89, 3.46], [7.35, 3.11, 7.31], [10.36, 10.66, 3.9], [5.84, 0.97, 3.27], [5.65, 8.94, 3.71], [8.06, 1.86, 2.03], [2.01, 0.37, 7.17], [9.69, 3.15, 10.19], [7.61, 6.37, 6.15], [8.55, 5.73, 8.62], [1.32, 4.43, 7.3], [5.53, 3.43, 4.62], [4.59, 8.02, 7.14], [7.6, 7.33, 2.48], [5.33, 3.06, 1.95], [4.31, 3.48, 8.85], [9.8, 0.63, 9.35], [10.42, 0.71, 6.58], [7.99, 9.62, 3.85], [10.56, 8.82, 9.74], [1.92, 9.92, 2.16], [10.16, 8.34, 1.57], [1.63, 10.74, 10.02], [4.74, 10.17, 1.51], [5.03, 8.34, 10.54]], "Si": [[4.4, 6.43, 7.63], [7.35, 5.93, 1.64]]}}, "density": {"method": "The volume that VASP's r²SCAN+rVV10 gave after the learned potential's quench.", "known_error": "It was 4% from the measured density (root mean square) in 45 oxide glasses and dense films.", "g_per_cm3": 9.77}, "thermal_conductivity": {"method": "Calculated by the harmonic theory of Allen and Feldman, in r²SCAN+rVV10 without spin, by our plane-wave PAW DFT code. That relaxed the cell's atoms again at its volume, to 0.003 eV/Å, and found its force constants by perturbation theory, at 500 eV and Γ. They were interpolated to 4×4×4 wavevectors, with the long-ranged forces of the Born charges. A mode's diffusivity sums its couplings to the others by the heat flux, and we gave that sum's delta function a Gaussian's standard deviation of 1.1 meV, which is four spacings of the lower half of the modes. The modes have Bose–Einstein statistics, and the structure is frozen at every temperature. Anharmonicity, the long free paths of sound waves, any electrons' heat and a film's interfaces are left out.", "known_error": "It usually reads low, and it failed its check on films. For about 55 bulk oxide glasses at room temperature, it gave a median 0.8 of the measured value, and 0.65 to 1.1 for eight in ten. About a quarter of those were measured as diffusivities, which we multiplied by our own heat capacities. For 19 oxide and nitride films the median was 0.8 too, but that range was 0.5 to 1.6, and it predicted the changes between one laboratory's films no better than assuming none. In–Zn and In–Ga–Zn oxides read 0.45 to 0.75, and no oxide of Hf or Zr could be checked. Other temperatures are nearly unchecked, and the cold values can be much lower still, as Si₃N₄'s was at 100 K.", "at_300_k_w_per_m_k": 0.779, "along_x_y_and_z_at_300_k_w_per_m_k": [0.775, 0.827, 0.734], "by_temperature_w_per_m_k": {"100 K": 0.389, "150 K": 0.528, "200 K": 0.637, "250 K": 0.719, "300 K": 0.779, "400 K": 0.855, "500 K": 0.898, "600 K": 0.924}}, "dielectric_response": {"method": "Perturbation theory in r²SCAN+rVV10 by our DFT code, on a shifted 2×2×2 mesh, with the ions' part from the harmonic modes at Γ. One soft mode can dominate that part in a cell.", "known_error": "These weren't themselves checked against measurements. In 356 oxide cells both constants were a median 2% above those of a method in VASP, whose static constant erred by about 25% against measured oxides. That one was 1.6 to 1.8 times too high for five of nine films with much La or Zr, and only 0.4 to 0.6 of the four highest measured constants, those of Nb₂O₅, SrTa₂O₆, LaLuO₃ and a bismuth borate.", "electronic_dielectric_constant": 5.92, "static_dielectric_constant": 21.9, "mean_born_charges_e": {"Hf": 4.79, "Lu": 3.71, "N": -3.25, "O": -2.67, "Si": 3.39}}, "notes_on_the_results": {"remarks": ["2 of the 6 melts showed Bragg peaks at first, and ended amorphous only when cooled again, faster."]}, "run_times": ["r²SCAN+rVV10 relaxation, perturbation theory with a field and Allen–Feldman sums in our DFT code (100 atoms): 914 s on 16 vCPUs (AMD EPYC)."]}